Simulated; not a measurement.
{"formula": "RbAgHgSe2", "space_group": "C2/m", "property": "Bader charges", "method": {"name": "r²SCAN+rVV10, with Bader's analysis of the density", "program": "our DFT code", "known_error": "In our tests on over 100 crystals, our DFT code's and VASP's mean charges of an element differed by 0.01 e in the median, and by about 0.3 e at most, in perchlorates, where our DFT code's match a calculation with all the electrons."}, "notes": ["Sites are numbered by element in the order of the structure's list, and are given only where an element's atoms differ by 0.05 e or more.", "A Bader charge is not an oxidation state: in a salt it's usually smaller, and in an alloy it also counts how the atoms share the space.", "Our own script averages the atoms' charges, and gives any maximum of the density on a bond between two like atoms of a non-metal or metalloid to those atoms.", "The values leave out spin–orbit coupling.", "The remaining notes are on the crystal's structure and ground state.", "r²SCAN+rVV10 puts Cu's and Ag's filled d levels too high, so such a compound's gap is typically 0.6 to 1.1 eV too narrow, and can close."], "caution": "The crystal's structure or ground state is in some doubt; see the notes after the results.", "values": {"mean_charges_e": {"Rb": 0.81, "Ag": 0.28, "Hg": 0.3, "Se": -0.69}, "charges_of_unlike_sites_e": {"Se1": -0.74, "Se2": -0.65}, "mean_basin_volumes_Å3": {"Rb": 28.8, "Ag": 21.0, "Hg": 26.5, "Se": 33.4}}, "structure": {"cell": {"a": 13.554, "b": 4.403, "c": 10.03, "beta": 101.35}, "sites": [["Rb", "4i", 0.1676, 0, 0.183], ["Ag", "4i", 0.1375, 0, 0.5716], ["Hg", "4i", 0.4592, 0, 0.2871], ["Se", "4i", 0.128, 0, 0.837], ["Se", "4i", 0.3608, 0, 0.5716]], "relaxed_in": "r²SCAN+rVV10", "starting_structure": "a calculated one from the Alexandria database"}, "ground_state": {"method": "r²SCAN+rVV10", "program": "our DFT code", "energy_above_hull_meV_per_atom": 41, "magnetic_order": "none"}, "notes_on_the_results": {"notes": ["The basins leave out 2% of the cell, where the density is under 0.001 electrons per bohr³.", "The remaining notes are on the crystal's structure and ground state.", "The crystal's relaxation moved far from the starting structure."]}, "run_times": {"this_property": ["Our DFT code, r²SCAN+rVV10 single point with Bader charges (10 atoms, 144 k-points): 14 s on 16 vCPUs (Intel Xeon)."]}}